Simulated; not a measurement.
{"formula": "MgNi2Ir", "space_group": "Cmmm", "property": "plasma frequency and Fermi velocity", "method": {"name": "r²SCAN", "program": "The DFT code and BoltzTraP2 26.3.1", "known_error": "In our tests on 28 metals, its plasma frequencies missed the measured ones by 13% in the median and were mostly too high, most of all in the magnets Fe and FeSn, at 1.7 and 2.6 times the measured."}, "notes": ["BoltzTraP2 interpolated the bands from 637 irreducible k-points. The sums over the Fermi surface are at 300 K, without spin–orbit coupling. The plasma frequency is Drude's, unscreened. All electrons are taken to have one mean free path λ, which isn't calculated. Correlations that make electrons heavier are left out."], "values": {"plasma_frequency_eV": 5.19, "rms_fermi_velocity_1e5_m_per_s": 3.9, "resistivity_times_mean_free_path_1e-16_ohm_m2": 7.69, "lowest_plasma_frequency_eV": 4.73, "highest_plasma_frequency_eV": 5.87, "resistivity_times_mean_free_path_along_best_axis_1e-16_ohm_m2": 6.32, "resistivity_times_mean_free_path_along_worst_axis_1e-16_ohm_m2": 9.01}, "structure": {"cell": {"a": 5.315, "b": 7.08, "c": 2.681}, "sites": [["Mg", "2a", 0, 0, 0], ["Ni", "4f", 0.25, 0.25, 0.5], ["Ir", "2b", 0.5, 0, 0]], "relaxed_in": "r²SCAN", "starting_structure": "a calculated one from the Alexandria database"}, "ground_state": {"method": "r²SCAN", "program": "dft", "energy_above_hull_meV_per_atom": 106, "magnetic_order": "none"}, "notes_on_the_results": {"notes": ["The plasma frequency is 5.87 eV along c, 4.90 along b and 4.73 along a, with a root mean square of 5.19. On their own k-mesh, these sums have 0.86 states per eV and atom at the Fermi level.", "The resistivity times λ is 6.32 × 10⁻¹⁶ Ω m² along c, 8.26 along a and 9.01 along b, with a harmonic mean of 7.69."]}, "run_times": {"this_property": ["r²SCAN single point with band energies, 3 runs (4 atoms, 864 k-points): from 11 s (bands at 250 k-points) to 22 s (bands at 320 k-points) on 4 vCPUs, summing to 47 s.", "BoltzTraP2, band interpolation and Boltzmann transport, 2 runs (4 atoms, 6 bands): 8 s (250 irreducible k-points) and 8 s (637 irreducible k-points) on 4 vCPUs (Intel Xeon).", "Together these used 4.2 vCPU-minutes."]}}